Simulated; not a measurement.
{"formula": "Ce4NpS10", "space_group": "I4/m", "property": "band gap", "method": {"name": "HSE06, without phonons or spin–orbit coupling", "program": "dft", "known_error": "We have no test on such magnets, and in our tests on four magnetic dioxides of actinides HSE06 missed the measured gap by 0.3 eV on average."}, "notes": ["Whether the gap is direct is judged in the zone of the magnetic cell, which is twice as large as the crystal's primitive cell and folds its bands.", "Spin–orbit coupling, which is left out, splits a partly filled f shell, and may change this gap markedly.", "The remaining notes are on the crystal's structure and ground state.", "r²SCAN leaves the 4f electron of trivalent Ce at the Fermi level, which can make an insulator a metal. A partly filled 4f shell has several states in r²SCAN, and a calculation can end in one that is up to 0.1 eV per atom above the lowest.", "A partly filled 5f shell has several states in r²SCAN, and a calculation can end in one that is up to 0.1 eV per atom above the lowest, with another gap and another ranking of the magnetic orders.", "The ground state's moments on neptunium are the spins alone, without the orbital moments that spin–orbit coupling brings. The real moments on neptunium, and their order, may be quite different, or they may vanish.", "r²SCAN puts the filled 5f levels of neptunium too high and the empty ones too low, so the real gap may be much wider than r²SCAN's.", "r²SCAN can choose the wrong magnetic order, or give one to a crystal that really has none."], "caution": "The crystal's structure or ground state is in some doubt; see the notes after the results.", "values": {"band_gap_eV": 1.73, "gap_type": "direct", "least_direct_gap_eV": 1.73, "band_gap_with_spin_orbit_eV": null}, "structure": {"cell": {"a": 10.35, "c": 6.546}, "sites": [["Ce", "8h", 0.2003, 0.4001, 0], ["Np", "2a", 0, 0, 0], ["S", "4d", 0, 0.5, 0.25], ["S", "16i", 0.0995, 0.1982, 0.2476]], "relaxed_in": "r²SCAN", "starting_structure": "a calculated one from the Alexandria database"}, "ground_state": {"method": "r²SCAN", "program": "dft", "energy_above_hull_meV_per_atom": 46, "band_gap_eV": 1.01, "band_gap_with_spin_orbit_eV": 0.85, "magnetic_order": "antiferromagnetic"}, "notes_on_the_results": {"notes": ["HSE06 with spin–orbit coupling isn't set up here for magnets. The change that the coupling makes in r²SCAN would leave a gap of 1.56 eV, but what it does to this partly filled shell there needn't hold in HSE06.", "The remaining notes are on the crystal's structure and ground state.", "Its Ce comes out tetravalent, with no moment, which is doubtful in a compound without N, O, F or Cl: in our tests Ce was trivalent in all 30 such compounds that had a gap and a measured structure, though most of their formulas ask for that. So the real crystal, if it exists, may have moments on Ce, and then a narrower gap or none, whatever the method's usual error."]}, "run_times": {"this_property": ["HSE06 single point with band energies, 2 runs (30 atoms, 12 k-points, bands at 5 k-points, spin-polarised): 16 to 73 min each on 32 vCPUs.", "PBEsol+U single point, 2 runs (30 atoms, 6 k-points, spin-polarised): 3.1 to 6.0 min each on 4 vCPUs (Intel Xeon).", "PBEsol+U single point (30 atoms, 6 k-points, spin-polarised): 2.5 min on 16 vCPUs (AMD EPYC).", "PBEsol+U search for the lowest filling of the orbitals (30 atoms, 6 k-points, spin-polarised, light settings): 20 min on 4 vCPUs (Intel Xeon).", "Together these used 50 vCPU-hours."]}}